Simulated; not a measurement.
{"material": "amorphous Ta₆₀Nb₄₀ oxide", "nominal_atomic_percent": {"Nb": 11.43, "O": 71.43, "Ta": 17.14}, "how_its_cells_were_made": "The learned potential PET-MAD-S 1.6 cooled 6 melts of about 98 atoms (starting temperature 4100 to 4300 K) at 89 to 95 K/ps, with its pressure corrected to DFT's, to 45% of their starting temperature, and then to 300 K in a few ps. VASP, in r²SCAN+rVV10 without spin, then relaxed each glass's atoms and volume at 0 K. Springs kept the hot anions from pairing. So fast a quench leaves more disorder than a real glass has, and the composition may really crystallise or unmix.", "cell": "Number 3 of 6. One cell's values scatter about the glass's.", "atoms_in_the_cell": {"Nb": 11, "O": 70, "Ta": 17}, "structure": {"method": "A learned potential's quench, last relaxed in r²SCAN+rVV10 by our DFT code.", "cubic_cell_side_angstrom": 11.337, "positions_angstrom": {"Nb": [[3.43, 5.72, 4.46], [1.2, 0.87, 7.76], [7.73, 2.32, 1.29], [7.94, 9.84, 9.97], [4.38, 10.95, 9.39], [6.86, 6.24, 4.92], [0.8, 10.71, 3.12], [7.37, 3.83, 7.76], [8.94, 9.11, 1.56], [0.19, 10.43, 0.07], [8.04, 6.02, 11.2]], "O": [[2.84, 2.24, 3.59], [4.84, 0.06, 7.51], [1.18, 9.3, 10.35], [7.52, 2.96, 6.15], [2.11, 10.61, 6.72], [3.65, 7.36, 0.26], [4.86, 8.98, 2.18], [10.9, 9.59, 1.9], [7.45, 10.69, 6.74], [11.19, 0.67, 1.68], [1.48, 5.52, 10.93], [4.54, 4.17, 3.83], [1.88, 10.63, 1.33], [4.86, 6.24, 5.47], [0.11, 10.29, 8.17], [6.21, 6.69, 3.16], [0.92, 5.06, 8.39], [0.54, 0.86, 4.13], [10.55, 3.15, 5.17], [2.07, 7.41, 9.0], [8.22, 2.61, 8.9], [9.01, 9.26, 8.44], [3.58, 6.23, 2.61], [4.15, 10.47, 11.28], [1.79, 2.32, 8.86], [8.64, 0.25, 9.83], [4.54, 0.73, 2.25], [0.49, 9.43, 4.42], [6.18, 6.41, 0.49], [6.82, 5.67, 6.99], [10.7, 3.59, 9.58], [9.76, 6.14, 10.17], [11.24, 0.58, 10.39], [6.11, 8.38, 7.4], [8.13, 4.84, 4.47], [4.08, 9.18, 5.72], [4.2, 1.5, 9.97], [1.1, 8.41, 6.86], [9.66, 9.79, 5.73], [8.81, 7.31, 1.26], [2.38, 7.32, 4.77], [0.92, 2.94, 0.24], [2.7, 10.22, 3.61], [8.46, 9.64, 3.27], [7.71, 7.7, 5.24], [7.36, 7.83, 9.81], [9.24, 2.86, 2.67], [7.98, 0.62, 1.45], [7.44, 9.54, 0.49], [2.1, 4.44, 5.04], [9.52, 2.38, 0.16], [10.7, 1.4, 7.92], [4.26, 3.42, 0.96], [6.45, 2.65, 2.72], [6.23, 10.45, 9.51], [10.28, 7.1, 7.5], [6.51, 2.6, 11.15], [7.29, 5.33, 9.47], [9.79, 9.64, 11.07], [3.82, 9.25, 8.69], [3.37, 4.34, 9.92], [6.19, 10.38, 4.68], [4.69, 6.45, 9.12], [8.52, 1.07, 4.59], [9.2, 4.59, 7.53], [1.6, 1.89, 6.26], [0.49, 3.38, 2.9], [2.37, 11.21, 9.09], [5.66, 3.45, 8.59], [8.19, 4.52, 0.76]], "Ta": [[4.9, 3.12, 10.3], [1.91, 9.28, 8.49], [8.85, 3.04, 4.59], [8.08, 10.65, 4.93], [10.42, 5.52, 8.53], [3.0, 6.37, 10.2], [10.38, 9.0, 7.23], [5.01, 7.13, 1.76], [6.36, 6.87, 8.51], [1.29, 3.83, 9.9], [1.31, 2.77, 4.55], [4.53, 2.73, 2.64], [10.95, 2.48, 1.51], [5.64, 10.02, 6.52], [3.79, 10.48, 1.77], [9.76, 1.77, 9.56], [2.24, 9.13, 5.32]]}}, "density": {"method": "The volume that VASP's r²SCAN+rVV10 gave after the learned potential's quench.", "known_error": "It was 4% from the measured density (root mean square) in 45 oxide glasses and dense films.", "g_per_cm3": 5.95}, "thermal_conductivity": {"method": "Calculated by the harmonic theory of Allen and Feldman, in r²SCAN+rVV10 without spin, by our plane-wave PAW DFT code. That relaxed the cell's atoms again at its volume, to 0.003 eV/Å, and found its force constants by perturbation theory, at 500 eV and Γ. They were interpolated to 4×4×4 wavevectors, with the long-ranged forces of the Born charges. A mode's diffusivity sums its couplings to the others by the heat flux, and we gave that sum's delta function a Gaussian's standard deviation of 1.1 meV, which is four spacings of the lower half of the modes. The modes have Bose–Einstein statistics, and the structure is frozen at every temperature. Anharmonicity, the long free paths of sound waves, any electrons' heat and a film's interfaces are left out.", "known_error": "It usually reads low, and it failed its check on films. For about 55 bulk oxide glasses at room temperature, it gave a median 0.8 of the measured value, and 0.65 to 1.1 for eight in ten. About a quarter of those were measured as diffusivities, which we multiplied by our own heat capacities. For 19 oxide and nitride films the median was 0.8 too, but that range was 0.5 to 1.6, and it predicted the changes between one laboratory's films no better than assuming none. In–Zn and In–Ga–Zn oxides read 0.45 to 0.75, and no oxide of Hf or Zr could be checked. Other temperatures are nearly unchecked, and the cold values can be much lower still, as Si₃N₄'s was at 100 K.", "at_300_k_w_per_m_k": 0.672, "along_x_y_and_z_at_300_k_w_per_m_k": [0.651, 0.679, 0.686], "by_temperature_w_per_m_k": {"100 K": 0.358, "150 K": 0.48, "200 K": 0.564, "250 K": 0.626, "300 K": 0.672, "400 K": 0.734, "500 K": 0.771, "600 K": 0.794}}, "dielectric_response": {"method": "Perturbation theory in r²SCAN+rVV10 by our DFT code, on a shifted 2×2×2 mesh, with the ions' part from the harmonic modes at Γ. One soft mode can dominate that part in a cell.", "known_error": "These weren't themselves checked against measurements. In 356 oxide cells both constants were a median 2% above those of a method in VASP, whose static constant erred by about 25% against measured oxides. That one was 1.6 to 1.8 times too high for five of nine films with much La or Zr, and only 0.4 to 0.6 of the four highest measured constants, those of Nb₂O₅, SrTa₂O₆, LaLuO₃ and a bismuth borate.", "electronic_dielectric_constant": 4.23, "static_dielectric_constant": 19.9, "mean_born_charges_e": {"Nb": 6.22, "O": -2.5, "Ta": 6.26}}, "run_times": ["r²SCAN+rVV10 relaxation, perturbation theory with a field and Allen–Feldman sums in our DFT code (98 atoms): 568 s on 16 vCPUs (AMD EPYC)."]}